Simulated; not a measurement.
{"material": "amorphous SiO₂/largely crystalline HfO₂ with an oxide layer of P", "family": "dipole layers between amorphous silica and largely crystalline hafnia", "design": {"dopant": "P", "codopant": null, "share": 50}, "added_cations_1e14_per_cm2": {"P": 7.26}, "method": "Learned potentials made this structure. NEP89 quenched the two films, and PET-MAD relaxed them, and then, with every mass set to 25 u, melted the middle of the stack at 5000 K, held it at 3200 K for 4.5 ps, cooled it to 1400 K in 9 ps and then to 100 K, and relaxed it. r²SCAN at 500 eV (PAW, Γ point, dipole correction) then relaxed it for up to 12 steps, towards 0.12 eV/Å. Atoms tagged 0 stayed where the potentials put them, and those tagged 2 moved as one body. The undoped stacks' and crystalline oxides' values were calculated beforehand in the DFT code, with the same PAW files. A threshold shift is the vacuum step of a blank, which is the same stack with a layer of HfO₂, less this stack's. In trials with P alone, no chain of bonds joined the silica to the hafnia in 3 of 16 cells. The shift of such a cell is that of two separate faces with the oxide between them, and not of a bonded gate stack.", "check_against_measurements": "This method missed its check: for six elements, differences between mean shifts were 0.32 V off, where 0.25 was allowed and predicting no change gives 0.44. That supports a large change's direction, and not its size. The other quantities are unchecked. No measured shift was compared for P.", "limits": "There is no silicon channel, gate metal or fixed charge, and the layer was put at the interface by hand. The potentials have no explicit long-range electrostatics. PET-MAD's energies favour large dipoles more than r²SCAN's do, so it probably exaggerates differences between layers. The slab's free faces can set its gap. The melt's height is fixed by an assumed volume for each oxide, which the added thickness mostly repeats.", "note": "This is one small glass. Its step scatters from glass to glass by 0.6 to 1.2 V, depending on the layer, so only the mean of many is a prediction. A state's shares are as the DFT code divides it among the atoms, and another division would give other shares.", "zero_of_the_shifts": "The blank only adds HfO₂ to HfO₂, which should shift nothing, yet its vacuum step lies 0.26 ± 0.05 V from that of the stack with no layer, for an unknown cause. So the zero of these shifts is unsure by about that much, and those from the blank were mostly more negative than the measured ones.", "threshold_shift_of_all_cells_V": {"mean": -0.386, "standard_error": 0.126, "cells": 123, "mean_from_the_stack_with_no_layer": -0.117}, "r2SCAN": {"vacuum_step_hafnia_less_silica_eV": -1.392, "slab_gap_eV": 3.245, "highest_filled_state_shares": {"O": 0.93, "Si": 0.0, "Hf": 0.02, "P": 0.05}, "lowest_empty_state_shares": {"O": 0.38, "Si": 0.0, "Hf": 0.62, "P": 0.01}, "threshold_shift_V": -0.025, "largest_force_left_eV_per_angstrom": 0.062, "dopants": {"P": {"effective_coordination_number": 3.89, "oxygen_bond_angstrom": 1.533, "share_of_its_oxygens_on_Si": 0.13, "share_of_its_oxygens_on_Hf": 0.7}}, "Si_O_Si_bridges": 45, "oxygens_on_one_Si": 6, "O_O_bonds": 0}, "structure_from_the_learned_potentials": {"cell_angstrom": [10.5, 10.5, 31.0], "elements": "O O O O O O Si O O O O O Si Si O O Si O O Si O O Si Si O O O Si O Si Si O O O O O Si O O O Si O O Si Si Si O Si Si Si Si Si O O Si Si O O O O O Si O O Si O O O O O O O Hf O Hf Hf O Hf Hf Hf O Hf O O O O O O O Hf Hf O Hf Hf O O O O Hf O O O Hf O O O O Hf O O O O O Hf O O O Hf Hf Hf O Hf O O O Hf Hf O O O O O O O O O O Hf Hf O O O Hf O O O O P O O P O O O P O P P O O O O O P P O O O P O O O", "tags": "1101110100001111010000111111010101100110101000101111100111111001100000012111212122221221212121112122112121121112211121111222212211221222212111221111111111111111111111111111", "positions_angstrom": [[6.273, 4.214, 16.838], [4.458, 1.047, 13.132], [5.738, 10.232, 6.57], [4.485, 5.895, 11.33], [5.143, 6.402, 13.746], [2.799, 9.471, 13.189], [6.43, 6.566, 7.798], [0.446, 6.87, 12.389], [1.25, 0.537, 7.683], [0.655, 1.933, 5.563], [3.642, 8.702, 7.008], [6.142, 5.999, 9.32], [5.048, 2.265, 12.21], [5.157, 6.851, 10.268], [10.072, 1.324, 9.332], [7.017, 9.555, 16.995], [0.728, 7.141, 8.199], [2.258, 2.026, 9.647], [9.621, 7.134, 5.653], [8.644, 1.46, 8.538], [10.139, 5.967, 7.957], [3.02, 0.403, 5.89], [4.256, 5.354, 12.824], [10.058, 1.028, 13.139], [9.53, 10.212, 14.028], [9.153, 1.246, 11.858], [7.235, 8.089, 13.136], [1.167, 5.977, 13.511], [0.461, 9.756, 5.458], [6.02, 7.713, 14.158], [0.999, 1.764, 8.72], [2.664, 5.53, 13.116], [2.16, 6.698, 7.547], [0.725, 7.32, 9.815], [6.656, 2.128, 12.168], [4.944, 6.432, 7.084], [1.363, 0.512, 6.067], [7.731, 2.03, 9.785], [8.864, 8.017, 11.072], [7.773, 0.113, 8.312], [3.518, 1.014, 9.856], [8.379, 9.39, 6.141], [7.265, 10.188, 11.297], [7.14, 9.61, 7.198], [4.124, 10.233, 6.948], [3.674, 7.267, 7.719], [4.586, 1.895, 10.675], [10.28, 2.947, 6.548], [10.491, 7.827, 11.174], [7.41, 8.597, 11.591], [1.875, 10.128, 12.032], [7.668, 1.276, 11.245], [0.122, 4.773, 13.739], [0.056, 8.493, 7.604], [9.87, 8.713, 6.151], [4.022, 10.219, 13.968], [1.123, 0.919, 12.699], [0.625, 9.264, 11.528], [4.551, 3.741, 12.689], [5.13, 9.079, 14.235], [9.799, 2.276, 14.082], [9.252, 5.818, 6.601], [8.962, 2.128, 7.086], [6.07, 8.023, 10.877], [0.028, 3.523, 14.738], [9.746, 4.379, 5.957], [3.961, 7.389, 9.314], [6.796, 8.162, 7.862], [7.65, 5.815, 7.006], [4.055, 0.388, 8.441], [0.745, 3.134, 7.863], [2.89, 10.35, 10.788], [5.234, 6.691, 24.012], [1.735, 7.26, 21.94], [3.137, 2.423, 15.902], [8.601, 5.908, 19.838], [5.233, 2.807, 25.485], [7.029, 10.073, 21.439], [3.483, 4.103, 25.116], [10.324, 2.928, 21.443], [1.734, 2.808, 25.488], [6.985, 9.354, 25.113], [10.484, 0.324, 23.727], [6.983, 2.853, 23.531], [5.469, 1.558, 17.833], [5.236, 8.059, 25.483], [5.233, 10.499, 25.537], [3.001, 8.046, 16.229], [3.482, 2.852, 23.53], [3.419, 8.209, 21.303], [3.484, 9.353, 25.113], [9.007, 6.53, 21.759], [6.981, 4.103, 25.115], [2.065, 2.828, 18.916], [3.837, 2.266, 19.725], [2.631, 7.438, 19.547], [3.484, 0.325, 23.724], [2.177, 1.351, 17.368], [8.732, 6.689, 24.013], [10.487, 8.104, 23.527], [1.177, 3.822, 20.446], [8.803, 4.106, 20.918], [10.484, 9.351, 25.114], [1.522, 1.516, 21.933], [3.485, 5.576, 23.726], [3.927, 9.818, 18.313], [6.687, 3.245, 19.534], [1.733, 6.689, 24.011], [8.649, 1.568, 21.836], [8.99, 8.505, 15.795], [3.249, 5.539, 15.882], [8.734, 8.058, 25.484], [8.733, 10.5, 25.542], [7.001, 2.876, 21.378], [1.458, 6.498, 17.483], [3.462, 0.347, 15.374], [10.484, 2.851, 23.533], [2.474, 9.892, 17.0], [10.297, 8.012, 21.491], [5.167, 3.563, 18.346], [6.947, 0.352, 19.583], [5.235, 1.44, 24.013], [3.485, 8.102, 23.529], [1.733, 5.249, 25.538], [5.233, 5.249, 25.54], [7.446, 1.021, 17.504], [1.734, 1.439, 24.015], [8.735, 2.808, 25.488], [5.702, 4.44, 21.742], [4.758, 6.684, 21.645], [8.73, 5.249, 25.541], [6.982, 5.575, 23.726], [5.244, 9.264, 20.987], [6.987, 8.104, 23.528], [1.733, 8.058, 25.482], [6.986, 0.327, 23.725], [1.734, 10.499, 25.541], [4.814, 0.509, 19.561], [10.483, 4.103, 25.117], [3.303, 3.615, 17.518], [5.724, 1.334, 21.746], [4.916, 2.95, 15.23], [8.736, 1.441, 24.016], [10.481, 5.576, 23.727], [6.729, 7.47, 15.648], [7.147, 2.093, 15.852], [1.247, 6.783, 14.963], [2.363, 6.68, 16.074], [6.99, 4.177, 14.37], [8.614, 9.035, 21.14], [7.651, 8.202, 16.687], [4.506, 5.142, 19.614], [0.655, 9.784, 21.215], [0.76, 9.676, 15.701], [1.346, 7.471, 18.715], [2.948, 10.297, 20.735], [9.594, 3.66, 17.528], [5.395, 5.562, 20.764], [8.99, 4.888, 18.197], [9.212, 0.389, 16.483], [0.104, 7.012, 19.574], [8.872, 2.425, 18.045], [0.565, 3.608, 17.827], [1.545, 0.423, 20.849], [9.785, 9.868, 15.546], [0.951, 1.183, 19.667], [6.683, 6.168, 20.165], [1.101, 8.89, 18.257], [6.4, 3.423, 15.476], [1.538, 3.102, 15.076], [8.018, 7.392, 17.884], [9.528, 3.893, 15.998]]}, "structure_after_r2SCAN": {"cell_angstrom": [10.5, 10.5, 31.0], "elements": "O O O O O O Si O O O O O Si Si O O Si O O Si O O Si Si O O O Si O Si Si O O O O O Si O O O Si O O Si Si Si O Si Si Si Si Si O O Si Si O O O O O Si O O Si O O O O O O O Hf O Hf Hf O Hf Hf Hf O Hf O O O O O O O Hf Hf O Hf Hf O O O O Hf O O O Hf O O O O Hf O O O O O Hf O O O Hf Hf Hf O Hf O O O Hf Hf O O O O O O O O O O Hf Hf O O O Hf O O O O P O O P O O O P O P P O O O O O P P O O O P O O O", "tags": "1101110100001111010000111111010101100110101000101111100111111001100000012111212122221221212121112122112121121112211121111222212211221222212111221111111111111111111111111111", "positions_angstrom": [[6.524, 4.195, 16.829], [4.527, 1.094, 13.102], [5.738, 10.232, 6.57], [4.56, 5.998, 11.374], [5.264, 6.438, 13.788], [2.868, 9.534, 13.229], [6.43, 6.566, 7.798], [0.562, 6.952, 12.418], [1.25, 0.537, 7.683], [0.655, 1.933, 5.563], [3.642, 8.702, 7.008], [6.142, 5.999, 9.32], [5.103, 2.321, 12.181], [5.197, 6.908, 10.257], [10.076, 1.304, 9.324], [7.188, 9.614, 16.976], [0.728, 7.141, 8.199], [2.262, 2.014, 9.645], [9.621, 7.134, 5.653], [8.644, 1.46, 8.538], [10.139, 5.967, 7.957], [3.02, 0.403, 5.89], [4.357, 5.418, 12.852], [10.165, 1.115, 13.154], [9.697, 10.289, 14.056], [9.213, 1.334, 11.907], [7.306, 8.133, 13.099], [1.284, 6.075, 13.551], [0.461, 9.756, 5.458], [6.128, 7.77, 14.158], [0.999, 1.764, 8.72], [2.771, 5.601, 13.159], [2.16, 6.698, 7.547], [0.752, 7.329, 9.814], [6.705, 2.173, 12.157], [4.944, 6.432, 7.084], [1.363, 0.512, 6.067], [7.766, 2.056, 9.791], [8.947, 8.061, 11.072], [7.773, 0.113, 8.312], [3.553, 1.043, 9.853], [8.379, 9.39, 6.141], [7.359, 10.234, 11.302], [7.14, 9.61, 7.198], [4.124, 10.233, 6.948], [3.674, 7.267, 7.719], [4.616, 1.963, 10.649], [10.28, 2.947, 6.548], [10.572, 7.874, 11.183], [7.484, 8.636, 11.559], [1.958, 10.172, 12.047], [7.74, 1.323, 11.263], [0.251, 4.866, 13.784], [0.056, 8.493, 7.604], [9.87, 8.713, 6.151], [4.119, 10.28, 13.966], [1.215, 0.989, 12.669], [0.717, 9.313, 11.511], [4.63, 3.801, 12.683], [5.228, 9.135, 14.23], [9.955, 2.358, 14.115], [9.252, 5.818, 6.601], [8.962, 2.128, 7.086], [6.151, 8.082, 10.809], [0.178, 3.608, 14.771], [9.746, 4.379, 5.957], [3.961, 7.389, 9.314], [6.796, 8.162, 7.862], [7.65, 5.815, 7.006], [4.055, 0.388, 8.441], [0.745, 3.134, 7.863], [2.991, 10.379, 10.819], [5.533, 6.847, 24.073], [2.021, 7.387, 22.002], [3.304, 2.531, 15.93], [8.879, 6.004, 19.918], [5.532, 2.963, 25.546], [7.302, 10.21, 21.471], [3.783, 4.259, 25.176], [10.617, 3.034, 21.489], [2.033, 2.964, 25.549], [7.284, 9.51, 25.174], [10.783, 0.48, 23.788], [7.283, 3.009, 23.592], [5.705, 1.661, 17.885], [5.536, 8.215, 25.544], [5.533, 10.656, 25.598], [3.175, 8.138, 16.259], [3.781, 3.008, 23.592], [3.691, 8.329, 21.34], [3.783, 9.51, 25.174], [9.288, 6.679, 21.828], [7.281, 4.259, 25.176], [2.317, 2.959, 18.956], [4.082, 2.376, 19.758], [2.865, 7.563, 19.584], [3.783, 0.481, 23.785], [2.401, 1.455, 17.421], [9.031, 6.846, 24.074], [10.786, 8.26, 23.588], [1.436, 3.971, 20.491], [9.085, 4.234, 20.998], [10.783, 9.507, 25.175], [1.846, 1.668, 22.002], [3.784, 5.732, 23.787], [4.145, 9.926, 18.352], [6.919, 3.391, 19.605], [2.033, 6.845, 24.072], [8.939, 1.712, 21.895], [9.171, 8.57, 15.78], [3.395, 5.626, 15.905], [9.034, 8.214, 25.545], [9.033, 10.656, 25.603], [7.283, 3.025, 21.439], [1.65, 6.614, 17.533], [3.623, 0.436, 15.386], [10.784, 3.007, 23.594], [2.693, 9.999, 17.037], [10.584, 8.155, 21.552], [5.419, 3.658, 18.379], [7.194, 0.434, 19.604], [5.534, 1.596, 24.074], [3.784, 8.259, 23.59], [2.033, 5.405, 25.6], [5.533, 5.405, 25.601], [7.644, 1.058, 17.484], [2.033, 1.596, 24.076], [9.034, 2.965, 25.549], [5.987, 4.59, 21.805], [5.019, 6.812, 21.668], [9.029, 5.405, 25.602], [7.282, 5.732, 23.787], [5.51, 9.394, 21.046], [7.287, 8.26, 23.589], [2.033, 8.214, 25.543], [7.286, 0.484, 23.786], [2.034, 10.655, 25.602], [5.056, 0.61, 19.594], [10.782, 4.259, 25.178], [3.54, 3.723, 17.549], [6.023, 1.475, 21.804], [5.085, 3.003, 15.23], [9.035, 1.597, 24.077], [10.781, 5.732, 23.788], [6.888, 7.548, 15.623], [7.307, 2.065, 15.797], [1.395, 6.884, 15.006], [2.525, 6.778, 16.102], [7.178, 4.178, 14.35], [8.916, 9.201, 21.217], [7.826, 8.262, 16.659], [4.79, 5.26, 19.651], [0.959, 9.931, 21.336], [0.954, 9.745, 15.729], [1.577, 7.594, 18.759], [3.223, 10.434, 20.784], [9.776, 3.73, 17.574], [5.673, 5.69, 20.802], [9.231, 4.969, 18.277], [9.421, 0.443, 16.519], [0.341, 7.142, 19.629], [8.997, 2.516, 18.041], [0.74, 3.589, 17.884], [1.829, 0.568, 20.929], [9.98, 9.93, 15.563], [1.188, 1.33, 19.77], [6.965, 6.304, 20.222], [1.326, 9.015, 18.307], [6.59, 3.42, 15.452], [1.688, 3.19, 15.118], [8.191, 7.445, 17.844], [9.71, 3.994, 16.05]]}, "run_times": ["melt and quench of 2 cells with the learned potential PET-MAD, 64 runs (172 atoms): 2,562 to 6,478 s each on 4 vCPUs (AMD EPYC, Intel Xeon).", "r²SCAN relaxation, 127 runs (172 atoms): 106 to 929 s each on 16 vCPUs (AMD EPYC, Intel Xeon).", "HSE06 single point, 4 runs (172 atoms): 365 to 768 s each on 16 vCPUs (AMD EPYC, Intel Xeon)."]}